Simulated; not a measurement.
{"formula": "ZnNi3B4O10", "space_group": "P1", "property": "band gap and magnetic moments under pressure", "method": {"name": "r²SCAN+U (U = 2.4 eV on Ni), from cells of slightly less and more volume with the shape and atoms relaxed, at 0 K", "program": "dft", "known_error": "In our tests of r²SCAN on nine mostly stiff crystals without moments, the gap's dE/d ln V was on average 1.0 eV from the measured one and its dE/dP 7 meV per GPa, though a soft crystal's error per GPa can be many times that, and those tests say nothing of a magnet's slopes."}, "notes": ["The remaining notes are on the crystal's structure and ground state.", "In our tests on oxides of divalent Mn or Ni, the gap in r²SCAN with a U was mostly too narrow, by up to 1.8 eV.", "r²SCAN+U can choose the wrong magnetic order, or give one to a crystal that really has none."], "values": {"gap_slope_with_pressure_meV_per_GPa": 20.8, "gap_slope_with_log_volume_eV": -2.84, "least_direct_gap_slope_with_log_volume_eV": -3.15, "log_moment_slope_with_log_volume": 0.01, "hydrostatic_bulk_modulus_GPa": 136}, "structure": {"cell": {"a": 3.104, "b": 6.178, "c": 9.135, "alpha": 104.26, "beta": 90.3, "gamma": 91.89}, "sites": [["Zn", "1a", -0.0001, 0.0019, 0.0042], ["Ni", "1a", 0.4613, 0.4207, 0.7079], ["Ni", "1a", 0.4926, 0.8372, 0.2565], ["Ni", "1a", 0.9731, 0.5947, 0.463], ["B", "1a", 0.0375, 0.5332, 0.0013], ["B", "1a", 0.0661, 0.0933, 0.5276], ["B", "1a", 0.3982, 0.3371, 0.1936], ["B", "1a", 0.4319, 0.8964, 0.7175], ["O", "1a", 0.1785, 0.3574, 0.0609], ["O", "1a", 0.2888, 0.0722, 0.6592], ["O", "1a", 0.4732, 0.5239, 0.3087], ["O", "1a", 0.478, 0.6918, 0.62], ["O", "1a", 0.5034, 0.9413, 0.8668], ["O", "1a", 0.5103, 0.1258, 0.186], ["O", "1a", 0.9589, 0.3081, 0.5393], ["O", "1a", 0.9648, 0.4923, 0.852], ["O", "1a", 0.9923, 0.7384, 0.1008], ["O", "1a", 0.9886, 0.9094, 0.4124]], "relaxed_in": "r²SCAN+U (U = 2.4 eV on Ni)", "starting_structure": "a calculated one from the Materials Project"}, "ground_state": {"method": "r²SCAN+U", "program": "dft", "energy_above_hull_meV_per_atom": 19, "band_gap_eV": 4.08, "magnetic_order": "antiferromagnetic"}, "notes_on_the_results": {"notes": ["With 2% less and more volume (steps of 0.02 in ln V), and the shape and atoms relaxed, in the same magnetic order, the pressure changes by +2.88 and −2.58 GPa, which is a bulk modulus of 136 GPa. Each 1% of volume changes a by 0.49%, b by 0.27% and c by 0.29%, and the angles too.", "The r²SCAN+U gap changes by +53 meV when squeezed and by −60 meV when stretched, so dE/d ln V is −2.84 eV and dE/dP is 20.8 meV per GPa.", "The least direct gap changes by +61 meV when squeezed and by −65 meV when stretched, so its dE/d ln V is −3.15 eV and its dE/dP is 23.1 meV per GPa.", "The integral of the spin density's size, which is 0.34 μB per atom, changes by −0.02% when squeezed and by +0.02% when stretched, so d ln m/d ln V is 0.01."]}, "run_times": {"this_property": ["r²SCAN+U relaxation in a fixed cell, 11 runs (36 atoms, 120 k-points, spin-polarised): from 2.0 min (4 steps) to 3.3 min (5 steps) on 16 vCPUs (AMD EPYC), summing to 31 min.", "r²SCAN+U single point with band energies, 3 runs (36 atoms, 120 k-points, bands at 65 k-points, spin-polarised): 81 s to 1.8 min each on 16 vCPUs (AMD EPYC), summing to 4.7 min.", "Together these used 9.5 vCPU-hours."]}}